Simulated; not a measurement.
{"formula": "RhP3O9", "space_group": "P-1", "property": "band gap", "method": {"name": "HSE06, without phonons or spin–orbit coupling, but for the values that name the coupling", "program": "dft"}, "notes": ["If this gap lies between the filled and the empty d levels of Rh, excitations within that shell can absorb light far below it.", "Coordinates of k are in the reciprocal axes of the conventional cell."], "values": {"band_gap_eV": 4.12, "gap_type": "indirect", "valence_top_at": "zone-boundary point k = (0.5, −0.5, 0.5)", "conduction_bottom_at": "zone-boundary point k = (0, 0.5, −0.5)", "least_direct_gap_eV": 4.16, "least_direct_gap_at": "zone-boundary point k = (0, 0.5, −0.5)", "band_gap_with_spin_orbit_eV": 4.1}, "structure": {"cell": {"a": 4.998, "b": 7.057, "c": 10.336, "alpha": 98.31, "beta": 92.12, "gamma": 92.09}, "sites": [["Rh", "1a", 0, 0, 0], ["Rh", "1g", 0, 0.5, 0.5], ["P", "2i", 0.2358, 0.3063, 0.2311], ["P", "2i", 0.4762, 0.047, 0.8203], ["P", "2i", 0.4998, 0.3377, 0.6419], ["O", "2i", 0.0843, 0.2941, 0.352], ["O", "2i", 0.0901, 0.2646, 0.1006], ["O", "2i", 0.186, 0.0776, 0.8435], ["O", "2i", 0.2034, 0.3573, 0.6262], ["O", "2i", 0.3296, 0.8811, 0.068], ["O", "2i", 0.337, 0.6582, 0.4763], ["O", "2i", 0.3807, 0.5115, 0.2372], ["O", "2i", 0.452, 0.8583, 0.3055], ["O", "2i", 0.4858, 0.1716, 0.2333]], "relaxed_in": "r²SCAN", "starting_structure": "a guess, made by putting other elements into another crystal's structure, and relaxing or resizing it with learned potentials"}, "ground_state": {"method": "r²SCAN", "program": "dft", "energy_above_hull_meV_per_atom": 0, "band_gap_eV": 2.44, "magnetic_order": "none"}, "notes_on_the_results": {"notes": ["The gap with spin–orbit coupling is HSE06's, less the 0.02 eV that the coupling takes from the gap in r²SCAN on this structure."], "on_the_method": {"known_error": "In our tests on 13 compounds of Ru, Rh or Os without moments, to which it gave under 2.3 eV, HSE06's gap was always wider than the measured one, by 0.35 eV on average."}}, "run_times": {"this_property": ["HSE06 single point with band energies (26 atoms, 30 k-points, bands at 10 k-points): 42 s on 16 vCPUs (AMD EPYC).", "r²SCAN+SOC single point with band energies (26 atoms, 30 k-points, with a search for the band edges over many further k-points): 25 s on 16 vCPUs (AMD EPYC).", "Together these used 18 vCPU-minutes.", "Of these, the runs added for a study of the band edges with spin–orbit coupling (methods run: r²SCAN+SOC) used 6.7 vCPU-minutes.", "A calculation may also rest on runs that weren't added for it."]}}